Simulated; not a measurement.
{"formula": "LaZnC", "space_group": "C2/m", "property": "orbital make-up of the electronic states", "method": {"name": "r²SCAN, with Löwdin's projections of the states", "program": "our DFT code", "known_error": "In our tests on 61 crystals, our DFT code and VASP agreed within 0.05 eV on a centre and 1 point on a share nine times in ten, but another choice of orbitals often changes a share by 10 to 60% of itself, and typically moves a centre by 0.1 eV, or by 0.3 for an early metal's d and 0.7 for a metal's p."}, "notes": ["Our DFT code projects the states on free atoms' orbitals, made orthogonal by Löwdin's method, and our own script averages over energy, so counts and shares are approximate.", "A shell's centre is the mean energy of the middle 80% of its filled states, over all its element's atoms, and its marks are the means around their 10% and 90% points. Its count includes its share of the bonds, so a formally empty shell has one too.", "In our tests against measurement (in arXiv:1505.05245 and arXiv:2007.11150), r²SCAN put the d states of Zn and Cd 1.6 to 3.2 eV too high.", "Energies are from the Fermi level, and states are counted down to −12 eV, or −17 for La 5d, Zn 3d and C 2p. A shell may have gaps between its marks, so its centre is a mean and needn't be a level. Weight in a distant band can pull a mark far out, and the centre too.", "Densities of states are of both spins, and are converged to about 5%, except beside narrow peaks and in dips. Those at the Fermi level are averaged over about 0.1 eV, so beside a steep edge they take in its tail.", "The rest of the states lies in shells that aren't named, such as most elements' outer s, or in no orbital, as between the atoms. Most metals' empty p shells aren't projected on, so their neighbours' counts and shares take in part of that weight.", "The d shell of La is wide enough to take in part of the neighbours' states, so its weight in the filled states and at the Fermi level can be too high.", "The f shell of La is empty in the free atom, so its count is mixed in from other states, and its weight in the filled states and at the Fermi level depends much on the projection."], "caution": "The crystal's structure or ground state is in some doubt; see the notes after the results.", "structure": {"cell": {"a": 7.722, "b": 4.014, "c": 8.134, "beta": 104.44}, "sites": [["La", "4i", 0.0868, 0, 0.302], ["Zn", "4i", 0.3397, 0, 0.0014], ["C", "4i", 0.4158, 0, 0.4583]], "relaxed_in": "r²SCAN", "starting_structure": "a calculated one from the Alexandria database"}, "values": {"filled_shells": {"La 5d": {"electrons_per_atom": 2.2, "centre_eV": -2.34, "lower_mark_eV": -6.4, "upper_mark_eV": -0.2}, "La 4f": {"electrons_per_atom": 0.2, "centre_eV": -1.94, "lower_mark_eV": -5.6, "upper_mark_eV": -0.1}, "Zn 3d": {"electrons_per_atom": 10.0, "centre_eV": -7.24, "lower_mark_eV": -7.7, "upper_mark_eV": -6.8}, "C 2p": {"electrons_per_atom": 3.0, "centre_eV": -4.31, "lower_mark_eV": -9.6, "upper_mark_eV": -1.9}}, "states_at_the_fermi_level_per_eV_per_atom": 0.76, "mean_states_per_eV_per_atom_in_ranges_from_the_fermi_level": {"−1.5 to 0 eV": 0.5, "−0.3 to 0 eV": 0.78, "0 to 0.3 eV": 0.64, "0 to 1.5 eV": 0.5}, "shares_at_the_fermi_level_percent": {"La 5d": 54, "C 2p": 11, "La 4f": 5, "Zn 3d": 1, "the rest": 29}, "states_at_the_fermi_level_per_eV_per_atom_of_its_element": {"La 5d": 1.23, "La 4f": 0.12, "Zn 3d": 0.012, "C 2p": 0.25}}, "ground_state": {"method": "r²SCAN", "program": "our DFT code", "energy_above_hull_meV_per_atom": 26, "magnetic_order": "ferromagnetic", "kind_of_order_is_decided_in_this_method": false}, "notes_on_the_results": {"notes": ["Within 1.5 eV of the Fermi level the density of states, per eV and atom and averaged over about 0.1 eV, is highest (0.80) at −0.15 eV. It stays above half of that from −0.88 to +0.42 eV. Within 1.5 eV of the Fermi level it is lowest (0.17) at the lower end of that range.", "The remaining notes are on the crystal's structure and ground state.", "The magnetic order is undecided, since no order with opposed spins was tried. DFT often gives a metal weak moments that the real one lacks, so this one's may not be real."]}, "run_times": {"this_property": ["Our DFT code, r²SCAN single point with density of states (6 atoms, 500 k-points, 3,249-point k-mesh for the density of states, spin-polarised): 34 s on 16 vCPUs (AMD EPYC)."]}}